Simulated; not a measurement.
{"formula": "Cu2Au8Al", "space_group": "C2/m", "property": "electric field gradients and quadrupole couplings", "method": {"name": "r²SCAN", "program": "dft", "known_error": "These runs use's own PAW data, which differ from the ground state's."}, "notes": ["The gradients are for atoms at rest. Vzz is the tensor's principal value of largest size. A coupling is the size of eQVzz/h, for the isotope's tabulated quadrupole moment Q (Stone, IAEA, INDC(NDS)-0833, 2021). A site's number counts its element's sites in the structure's order.", "Spin–orbit coupling is left out, which can move the gradients at and beside Au. In our tests it moved some heavy elements' by next to nothing, and Bi's in Bi₂Se₃ by over half."], "caution": "Some of these results are doubtful; see the notes after them.", "values": {"sites": {"Cu": {"Vzz_1e21_V_per_m2": -0.54, "asymmetry": 0.16, "isotope": "63Cu", "quadrupole_coupling_size_MHz": 2.89, "highest_NQR_line_MHz": 1.45}, "Au1": {"Vzz_1e21_V_per_m2": -8.12, "asymmetry": 0.51, "Vzz_axis": "along b", "isotope": "197Au", "quadrupole_coupling_size_MHz": 107, "highest_NQR_line_MHz": 56.0}, "Au2": {"Vzz_1e21_V_per_m2": -4.43, "asymmetry": 0.69, "Vzz_axis": "along b", "isotope": "197Au", "quadrupole_coupling_size_MHz": 58.6, "highest_NQR_line_MHz": 31.5}, "Au3": {"Vzz_1e21_V_per_m2": -9.72, "asymmetry": 0.93, "Vzz_axis": "at 45° to its shortest bond (to Cu)", "isotope": "197Au", "quadrupole_coupling_size_MHz": 129, "highest_NQR_line_MHz": 73.0}, "Au4": {"Vzz_1e21_V_per_m2": -6.48, "asymmetry": 0.54, "Vzz_axis": "at 47° to its shortest bond (to Cu)", "isotope": "197Au", "quadrupole_coupling_size_MHz": 85.7, "highest_NQR_line_MHz": 44.8}, "Al": {"Vzz_1e21_V_per_m2": -1.33, "asymmetry": 0.82, "isotope": "27Al", "quadrupole_coupling_size_MHz": 4.71, "highest_NQR_line_MHz": 1.28}}}, "structure": {"cell": {"a": 14.035, "b": 4.173, "c": 6.456, "beta": 109.28}, "sites": [["Cu", "4i", 0.2803, 0, 0.3589], ["Au", "4i", 0.1017, 0, 0.4502], ["Au", "4i", 0.1765, 0, 0.9244], ["Au", "4i", 0.3511, 0, 0.7952], ["Au", "4i", 0.4571, 0, 0.2675], ["Al", "2a", 0, 0, 0]], "relaxed_in": "r²SCAN", "starting_structure": "a calculated one from the Alexandria database"}, "ground_state": {"method": "r²SCAN", "program": "dft", "energy_above_hull_meV_per_atom": 30, "magnetic_order": "none"}, "notes_on_the_results": {"notes": ["At Au4, a coarser mesh of k-points changes the gradient by 7%.", "By Löwdin's projections in the DFT code, Au1's d orbitals hold 9.75 electrons, and dxy + dx²−y² − (dxz + dyz)/2 − dz² is 0.00, with z along the axis of Vzz; Au3's d orbitals hold 9.74 electrons, and dxy + dx²−y² − (dxz + dyz)/2 − dz² is −0.01, with z along the axis of Vzz; Au4's d orbitals hold 9.73 electrons, and dxy + dx²−y² − (dxz + dyz)/2 − dz² is −0.01, with z along the axis of Vzz. These counts move charge from anions to cations, so they compare only between sites with like neighbours, and to about 0.03 electron. A positive imbalance makes Vzz more positive, but uneven p orbitals, which aren't counted, often outweigh it.", "The gradient at Au1, Au2, Au3 and Au4 is less sure than the known error says. Those of linear gold(I) were 11 to 38% too small, and those of square-planar gold(III) up to 1.9 mm/s off, most of all where the measured one is near zero.", "At Cu and Al, a coarser mesh of k-points may change the gradient by up to a quarter, or by 0.04 × 10²¹ V/m² where it is small.", "Where the asymmetry is near 1, Vzz's sign and axis say little."]}, "run_times": {"this_property": ["r²SCAN single point with electric field gradients (11 atoms, 1,125 k-points): 17 s on 16 vCPUs (AMD EPYC).", "r²SCAN single point with electric field gradients on a coarser k-mesh as a check (11 atoms, 512 k-points): 2.0 min on 4 vCPUs (Intel Xeon).", "r²SCAN single point (11 atoms, 560 k-points): 23 s on 16 vCPUs (AMD EPYC).", "Together these used 19 vCPU-minutes."]}}